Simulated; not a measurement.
{"formula": "CsHgAsO4", "space_group": "P2_1/m", "property": "effective masses", "method": {"name": "r²SCAN without spin–orbit coupling or phonons, as the bare bands' conductivity masses, averaged over each edge's carriers at 300 K", "program": "The DFT code and BoltzTraP2 26.3.1", "known_error": "We have no test on bands as narrow as its holes', whose masses depend strongly on the functional, and whose real carriers often hop as small polarons, while in our tests the electrons' masses of 12 semiconductors were 8% off HSE06's."}, "notes": ["A carrier's mass is the harmonic mean over directions.", "The distance to the next band is the least at one k-point, among the states within 0.1 eV of the edge.", "Spin–orbit coupling on its heavy atoms can change the masses markedly.", "Values are capped at 50 mₑ. A heavier mass is only rough, and the interpolation's noise can make it far too light.", "Coordinates of k are in the reciprocal axes of the conventional cell.", "The remaining notes are on the crystal's structure and ground state.", "The gap in r²SCAN is typically 20 to 30% too narrow, by our tests."], "caution": "The crystal's structure or ground state is in some doubt; see the notes after the results.", "values": {"electron_mass_mₑ": 0.53, "electron_masses_by_direction_mₑ": {"at 7° from a": 0.42, "along b": 0.49, "at 7° from the normal to the ab plane": 0.81}, "electron_density_of_states_mass_mₑ": 0.53, "effective_density_of_conduction_states_at_300_K_per_cm3": 9.7e+18, "conduction_bottom_at": "Γ", "distance_to_the_next_conduction_band_eV": 1.83, "hole_mass_mₑ": 5.6, "hole_masses_by_direction_mₑ": {"along b": 2.0, "at 5° from a": 31, "at 5° from the normal to the ab plane": "over 50"}, "hole_density_of_states_mass_mₑ": 9.7, "effective_density_of_valence_states_at_300_K_per_cm3": 7.5e+20, "valence_top_at": "zone-boundary point k = (0.5, 0, −0.5)", "distance_to_the_next_valence_band_eV": 0.14}, "structure": {"cell": {"a": 5.754, "b": 6.182, "c": 7.899, "beta": 107.44}, "sites": [["Cs", "2e", 0.1996, 0.25, 0.4309], ["Hg", "2e", 0.3043, 0.25, 0.9622], ["As", "2e", 0.7407, 0.25, 0.8331], ["O", "2e", 0.8667, 0.25, 0.6683], ["O", "2e", 0.9619, 0.25, 0.0324], ["O", "4f", 0.4557, 0.5373, 0.1781]], "relaxed_in": "r²SCAN", "starting_structure": "a calculated one from the Alexandria database"}, "ground_state": {"method": "r²SCAN", "program": "dft", "energy_above_hull_meV_per_atom": 15, "magnetic_order": "none"}, "notes_on_the_results": {"notes": ["Holes, whose edge lies at the zone-boundary point k = (0.5, 0, −0.5): 2.00 mₑ along b, 30.7 at 5° from a and 170 at 5° from the normal to the ab plane, with a harmonic mean of 5.57. Their density-of-states mass, with all bands and valleys, is 9.67 mₑ. At the edge's own wavevector, the next band lies 0.46 eV lower. Among the states within 0.1 eV of the edge, that vertical distance falls to about 0.14 eV.", "The remaining notes are on the crystal's structure and ground state.", "The crystal lies 15 meV per atom above another structure of this formula, one built by analogy with a form of CsPbAsO₄, in space group P-1."]}, "run_times": {"this_property": ["r²SCAN single point with band energies, 5 runs (14 atoms, 36 k-points): from 12 s (bands at 320 k-points) to 36 s (bands at 296 k-points) on 16 vCPUs (Intel Xeon), summing to 1.8 min.", "r²SCAN single point with band energies, 2 runs (14 atoms, 36 k-points): 12 s (bands at 1 k-point) and 21 s (bands at 35 k-points) on 4 vCPUs (Intel Xeon).", "BoltzTraP2, band interpolation and Boltzmann transport (14 atoms, 5 bands, 616 irreducible k-points): 21 s on 4 vCPUs (AMD EPYC).", "Together these used 32 vCPU-minutes."]}}